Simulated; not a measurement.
{"formula": "NiMnTi2O6", "space_group": "R3", "property": "band gap", "method": {"name": "HSE06, without phonons or spin–orbit coupling", "program": "dft", "known_error": "In our tests on 44 magnetic insulators of 3d metals, HSE06 missed the measured gap, mostly an edge of absorption, by 0.7 eV on average, and was usually too wide."}, "notes": ["Whether the gap is direct is judged in the zone of the magnetic cell, which is twice as large as the crystal's primitive cell and folds its bands.", "Excitations within a partly filled d shell can absorb light far below this gap.", "The remaining notes are on the crystal's structure and ground state.", "r²SCAN+U can choose the wrong magnetic order, or give one to a crystal that really has none."], "values": {"band_gap_eV": 3.4, "gap_type": "indirect, but nearly direct", "least_direct_gap_eV": 3.42, "sizes_of_the_largest_moments_within_atomic_spheres_μB": {"Mn": 4.16, "Ni": 1.72}}, "structure": {"cell": {"a": 5.096, "c": 14.015}, "sites": [["Ni", "3a", 0, 0, 0], ["Mn", "3a", 0, 0, 0.2896], ["Ti", "3a", 0, 0, 0.5016], ["Ti", "3a", 0, 0, 0.7933], ["O", "9b", 0.0132, 0.3169, 0.4046], ["O", "9b", 0.0505, 0.6993, 0.562]], "relaxed_in": "r²SCAN+U (U = 2.4 eV on Ni, 1.7 eV on Mn and 1.4 eV on Ti)", "starting_structure": "a calculated one from the Alexandria database"}, "ground_state": {"method": "r²SCAN+U", "program": "dft", "energy_above_hull_meV_per_atom": 4, "band_gap_eV": 2.45, "magnetic_order": "antiferromagnetic"}, "run_times": {"this_property": ["HSE06 single point with band energies (20 atoms, 32 k-points, bands at 1 k-point, spin-polarised): 37 s on 16 vCPUs (AMD EPYC)."]}}